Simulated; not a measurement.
{"formula": "SrLaGaGe", "space_group": "Amm2", "property": "plasma frequency and Fermi velocity", "method": {"name": "r²SCAN", "program": "The DFT code and BoltzTraP2 26.3.1", "known_error": "In our tests on 28 metals, its plasma frequencies missed the measured ones by 13% in the median and were mostly too high, most of all in the magnets Fe and FeSn, at 1.7 and 2.6 times the measured."}, "notes": ["BoltzTraP2 interpolated the bands from 288 irreducible k-points. The sums over the Fermi surface are at 300 K, without spin–orbit coupling. The plasma frequency is Drude's, unscreened. All electrons are taken to have one mean free path λ, which isn't calculated. Correlations that make electrons heavier are left out."], "values": {"plasma_frequency_eV": 1.89, "rms_fermi_velocity_1e5_m_per_s": 3.59, "resistivity_times_mean_free_path_1e-16_ohm_m2": 51.5, "lowest_plasma_frequency_eV": 1.52, "highest_plasma_frequency_eV": 2.18, "resistivity_times_mean_free_path_along_best_axis_1e-16_ohm_m2": 41.7, "resistivity_times_mean_free_path_along_worst_axis_1e-16_ohm_m2": 73.7}, "structure": {"cell": {"a": 4.224, "b": 4.69, "c": 11.498}, "sites": [["Sr", "2a", 0, 0, 0], ["La", "2b", 0.5, 0, 0.2741], ["Ga", "2b", 0.5, 0, 0.5728], ["Ge", "2a", 0, 0, 0.7124]], "relaxed_in": "r²SCAN", "starting_structure": "a calculated one from the Alexandria database"}, "ground_state": {"method": "r²SCAN", "program": "dft", "energy_above_hull_meV_per_atom": 73, "magnetic_order": "none"}, "notes_on_the_results": {"notes": ["The plasma frequency is 2.18 eV along a, 1.91 along b and 1.52 along c, with a root mean square of 1.89.", "The resistivity times λ is 41.7 × 10⁻¹⁶ Ω m² along a, 48.4 along b and 73.7 along c, with a harmonic mean of 51.5."]}, "run_times": {"this_property": ["r²SCAN single point with band energies, 3 runs (4 atoms, 400 k-points): from 28 s (bands at 126 k-points) to 41 s (bands at 288 k-points) on 4 vCPUs (Intel Xeon), summing to 1.7 min.", "BoltzTraP2, band interpolation and Boltzmann transport, 2 runs (4 atoms, 3 bands): 3 s (126 irreducible k-points) and 3 s (288 irreducible k-points) on 4 vCPUs (AMD EPYC).", "Together these used 7.3 vCPU-minutes."]}}